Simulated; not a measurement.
{"formula": "Sc3Rh2Al", "space_group": "P4/mmm", "property": "electric field gradients and quadrupole couplings", "method": {"name": "r²SCAN", "program": "dft", "known_error": "In our tests on 74 crystals, 83 quadrupole couplings of various elements lay typically 10% from the measured ones, and within 25% four times in five, though small ones can be far off."}, "notes": ["The gradients are for atoms at rest. Vzz is the tensor's principal value of largest size. A coupling is the size of eQVzz/h, for the isotope's tabulated quadrupole moment Q (Stone, IAEA, INDC(NDS)-0833, 2021). A site's number counts its element's sites in the structure's order."], "caution": "Some of these results are doubtful; see the notes after them.", "structure": {"cell": {"a": 3.261, "c": 9.862}, "sites": [["Sc", "1a", 0, 0, 0], ["Sc", "2g", 0, 0, 0.3188], ["Rh", "2h", 0.5, 0.5, 0.1637], ["Al", "1d", 0.5, 0.5, 0.5]], "relaxed_in": "r²SCAN", "starting_structure": "a calculated one from the Alexandria database"}, "values": {"sites": {"Sc1": {"Vzz_1e21_V_per_m2": -0.06, "asymmetry": 0.0, "isotope": "45Sc", "quadrupole_coupling_size_MHz": 0.319, "highest_NQR_line_MHz": 0.068}, "Sc2": {"Vzz_1e21_V_per_m2": 0.48, "asymmetry": 0.0, "isotope": "45Sc", "quadrupole_coupling_size_MHz": 2.56, "highest_NQR_line_MHz": 0.548}, "Rh": {"Vzz_1e21_V_per_m2": -2.61, "asymmetry": 0.0}, "Al": {"Vzz_1e21_V_per_m2": 0.11, "asymmetry": 0.0, "Vzz_axis": "along c", "isotope": "27Al", "quadrupole_coupling_size_MHz": 0.401, "highest_NQR_line_MHz": 0.12}}}, "ground_state": {"method": "r²SCAN", "program": "dft", "energy_above_hull_meV_per_atom": 20, "magnetic_order": "none"}, "notes_on_the_results": {"notes": ["At Al, a coarser mesh of k-points changes the gradient by 6%.", "By Löwdin's projections, Al's p orbital along the axis of Vzz holds 0.93 electrons, and the two across it 0.85 each on average. These counts move charge from anions to cations, so they compare only between sites with like neighbours, and to about 0.03 electron. In our tests an imbalance of under 0.2 electron followed the gradient poorly.", "At Sc1, Sc2 and Rh, a coarser mesh of k-points may change the gradient by up to a quarter, or by 0.04 × 10²¹ V/m² where it is small."]}, "run_times": {"this_property": ["r²SCAN single point with electric field gradients (6 atoms, 3,888 k-points): 8 s on 16 vCPUs (AMD EPYC).", "r²SCAN single point with electric field gradients (6 atoms, 1,800 k-points): 18 s on 4 vCPUs (AMD EPYC).", "r²SCAN single point (6 atoms, 864 k-points): 15 s on 4 vCPUs (AMD EPYC).", "Together these used 4.3 vCPU-minutes."]}}